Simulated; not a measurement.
{"material": "anatase TiO₂ with 1 Te for Ti in 16 formula units, stress-free", "wanted": "its permittivity, soft modes and gap, as a capacitor's dielectric", "series": ["anatase TiO₂ with 1 M for Ti in 16 formula units, stress-free: M changes", "anatase TiO₂ with n times 1 Te for Ti, in the lowest arrangement found, stress-free: the share changes", "anatase TiO₂ with n times 1 Te for Ti, with its cations in a quasi-random order, stress-free: the share changes"], "method": "Plane-wave PAW DFT in VASP 6.6.1 (a patched build, r10), at 0 K and without spin, in a neutral periodic cell, Ti₁₅TeO₃₂. It has a cutoff of 600 eV, mostly the GW potentials, a correction for Pulay stress, and 4 k-points, moved a quarter of a step off Γ. The learned potential PET-MAD searched for distortions from 34 shaken starts, and PBEsol relaxed its lowest 2 minima and went on from the lowest. Each functional relaxed the atoms and the lattice itself, and went on downhill wherever a vibration at Γ was unstable, alone or with a strain, whose stiffness was taken from the learned potential. So only distortions with this cell's period were tried. Force constants are by central differences: along all 141 directions in PBEsol, and along the soft and polar ones (21 in r²SCAN+rVV10 and 27 in the LDA) in the others, with PBEsol's between the rest. Optical permittivities and Born charges are by perturbation theory, which VASP doesn't have for meta-GGAs. So each permittivity that is labelled r²SCAN+rVV10 has that functional's structure and forces, but PBEsol's optical part and Born charges on that structure. For fields of 1 MV/cm, the atoms are relaxed at fixed strain under the field's forces on their zero-field Born charges, with the symmetry that the field leaves. Gaps are on a finer mesh through Γ. A hybrid's is for the r²SCAN+rVV10 structure, as PBEsol's gap there plus the hybrid's change from it on a coarse mesh. The dielectric-dependent hybrid is PBE0 with its share of exact exchange set to 1 over PBEsol's mean optical permittivity there.", "definitions": "Permittivities are relative and at fixed strain, for one domain with classical ions at 0 K, and have no part from moving walls, hopping defects or carriers. a, b and c are the conventional axes of the ideal anatase structure, as this cell deforms them. Where it shears them, values along a, b and c are along the three perpendicular directions that lie nearest to them. A mean is a third of the trace. A numerical range is for every force constant being 0.1 eV/Å² stiffer or softer, and a permittivity is given as over a value where a direction that carries a dipole is too flat to resolve. The permittivity between two fields is the change in electric displacement over the change in field, each applied to the relaxed cell. An axis's soft mode is the lowest transverse vibration that gives at least a tenth of the ions' permittivity along it, or else the one that gives most. Where several give about a tenth, a slight change in the forces can change which that is. A negative frequency is an imaginary one. A polar distortion is one that allows a polarisation which the ions on their ideal sites wouldn't, and may be only a dopant's off-centring. Shifts are from the nearest ideal sites, less the anions' mean shift. Their polarisation has no part from the electrons, and includes that of the atoms that move around a dopant or vacancy, which isn't ferroelectricity. Space groups hold within 0.012 Å, and coordinations are Hoppe's effective ones. A cell's framework is the bonds of the cations on Ti's sites, up to 1.3 times each one's mean length. The cell counts as its phase while it keeps most of the ideal framework's bonds, gains few others, and keeps roughly its shape, so it may be tilted, distorted, or rebuilt around a dopant.", "known_errors": ["Against measurements, where the first method is judged by marks that were set beforehand. In these checks alone, a cell with any polar distortion counts as having a 1/ε of 0, since none of the measured crystals is ferroelectric.", "1/ε of rutile, anatase, SnO₂ and GeO₂ at room temperature, in r²SCAN+rVV10, PBEsol and the LDA: 7 values are off by a mean 27%, 31% and 21%, or with signs −23%, −31% and −19% (mark 20%). That misses.", "1/ε of rutile, titanates and BaZrO₃ under 50 K, in r²SCAN+rVV10, PBEsol and the LDA: 6 values are off by a mean 32%, 49% and 31%, or with signs −27%, −49% and −2.7% (mark 20%). That misses.", "1/ε between undoped oxides or their axes, in r²SCAN+rVV10, PBEsol and the LDA: 20 changes are off by 23%, 24% and 26% of their mean size (mark 50%); the sign is right in 20, 20 and 20 of 20 (mark 80%). That passes. Scored again afterwards, with each polar cell's own permittivity: 20 changes are off by 24%, 26% and 26% of their mean size; the sign is right in 20, 19 and 20 of 20.", "1/ε with doping or alloying, in rutile, perovskites and MgO, where Al in rutile has only a sign, in r²SCAN+rVV10, PBEsol and the LDA: 7 changes are off by 132%, 122% and 136% of their mean size (mark 50%); the sign is right in 8, 5 and 7 of 10 (mark 80%). That misses. Scored again afterwards, with each polar cell's own permittivity: 7 changes are off by 62%, 72% and 63% of their mean size; the sign is right in 8, 6 and 7 of 10.", "SrTiO₃'s permittivity between ±1 MV/cm at room temperature, from a fit that is probably extrapolated, and which of two directions in rutile a field lowers more, in r²SCAN+rVV10, PBEsol and the LDA: 1 value is off by 39%, 54% and 17%, or with signs 39%, 54% and 17% (mark 30%); the sign is right in 1, 1 and 1 of 1 (mark 100%). That misses.", "Undoped oxides' soft modes at room temperature, in r²SCAN+rVV10, PBEsol and the LDA: 11 values are off by a mean 17%, 27% and 15%, or with signs −14%, −27% and −9% (mark 15%). That misses.", "Undoped oxides' lattice constants at room temperature, in r²SCAN+rVV10, PBEsol and the LDA: 12 values are off by a mean 0.2%, 0.3% and 1.2%, or with signs −0.2%, −0.3% and −1.2% (mark 0.5%). That passes.", "Undoped oxides' optical permittivity, which for the first method is PBEsol's on its structure, in r²SCAN+rVV10, PBEsol and the LDA: 7 values are off by a mean 15%, 16% and 15%, or with signs 15%, 16% and 15% (mark 10%). That misses.", "Undoped oxides' gaps, mostly optical ones, in HSE06, the dielectric-dependent hybrid, r²SCAN+rVV10, PBEsol and the LDA: 18 values are off by a mean 8%, 6%, 29%, 42% and 40%, or with signs −2.6%, 3.0%, −29%, −42% and −40% (mark 10%); 11 changes are off by 38%, 20%, 38%, 48% and 43% of their mean size (mark 50%); the sign is right in 10, 11, 10, 9 and 10 of 11 (mark 80%). That passes.", "A ferroelectric cell's permittivity is that of one frozen domain. So a dopant or strain that makes it more polar can lower it here, and yet raise it at room temperature, by bringing the Curie point nearer. No such permittivity has a check against measurements.", "A finer k-mesh moved a soft mode's force constant by up to 0.1 eV/Å² in rutile, anatase and SrTiO₃, which is about 3% of a permittivity of 100, and 30% of one of 1,000. Equivalent axes can differ by as much. Four cases were repeated whole on finer meshes, which moved their gaps by under 1%.", "In the first 63 repeats in Quantum ESPRESSO, with other potentials, PBEsol's 1/ε differed by a median 3%. Soft crystals differed more: KTaO₃'s permittivity was about 330 here and 2,500 there, and BaO's 109 and 75.", "A doped cell is one arrangement, and not an average over them. So the arrangement, and the cell's shape, can decide the sign of a change, and of a trend with the share.", "The learned potential slightly favours polar forms. Of the first 135 cells that were searched again from another seed, two ended lower, by 1 and 4 meV per formula unit. "], "doubts": ["Some of these results are doubtful; see the notes after them."], "static_permittivity_along_a_b_c": {"r²SCAN+rVV10": [76.7, 76.7, 41.6], "PBEsol": [83.5, 83.5, 33.5], "LDA": [64.8, 64.8, 30.4]}, "mean_static_permittivity": {"r²SCAN+rVV10": 65.0, "PBEsol": 66.8, "LDA": 53.3}, "principal_static_permittivities": {"r²SCAN+rVV10": [37.0, 69.6, 88.3], "PBEsol": [33.5, 83.5, 83.5], "LDA": [30.4, 64.8, 64.8]}, "optical_permittivity_along_a_b_c": {"PBEsol on the r²SCAN+rVV10 structure": [7.38, 7.38, 6.65], "PBEsol": [7.44, 7.44, 6.66], "LDA": [7.52, 7.52, 6.71]}, "along b (the most polarisable axis in PBEsol)": {"static_permittivity's_numerical_range": {"r²SCAN+rVV10": [73.5, 81.8], "PBEsol": [80.9, 86.8], "LDA": [63.1, 67.3]}, "permittivity_between_fields_of_±1_MV_per_cm": {"r²SCAN+rVV10": 76.7, "PBEsol": 81.2, "LDA": 64.2}, "polarisation_gained_in_each_field_uC_per_cm2": {"r²SCAN+rVV10": [6.73, 6.68], "PBEsol": [7.1, 7.1], "LDA": [5.6, 5.6]}, "energy_stored_in_each_field_J_per_cm3": {"r²SCAN+rVV10": [3.37, 3.31], "PBEsol": [3.5, 3.5], "LDA": [2.78, 2.78]}}, "soft_mode_along_a_b_c_per_cm": {"r²SCAN+rVV10": [234, 234, 53], "PBEsol": [108, 108, 245], "LDA": [235, 235, 333]}, "its_share_of_the_ions'_permittivity": {"r²SCAN+rVV10": [0.17, 0.17, 0.11], "PBEsol": [0.1, 0.1, 0.1], "LDA": [0.57, 0.57, 0.57]}, "the_cell's_lowest_and_highest_optical_vibration_per_cm": {"PBEsol": [55, 797]}, "gap_eV": {"r²SCAN+rVV10": 0.84, "PBEsol": 0.67, "LDA": 0.56, "HSE06": 1.68, "dielectric-dependent hybrid": 1.64}, "dielectric-dependent_hybrid's_share_of_exact_exchange": 0.14, "space_group": {"r²SCAN+rVV10": "C2, barely polar", "PBEsol": "P-4m2", "LDA": "P-4m2"}, "a_b_c_A": {"r²SCAN+rVV10": [3.797, 3.797, 9.619], "PBEsol": [3.794, 3.794, 9.644], "LDA": [3.766, 3.766, 9.556]}, "angles_deg": {"r²SCAN+rVV10": [90.5, 89.5, 90.1], "PBEsol": [90.0, 90.0, 90.0], "LDA": [90.0, 90.0, 90.0]}, "volume_per_formula_unit_A3": {"r²SCAN+rVV10": 34.67, "PBEsol": 34.7, "LDA": 33.88}, "mean_polar_shift_of_Ti_along_a_b_c_A": {"r²SCAN+rVV10": [-0.002, -0.002, 0.0], "PBEsol": [0.0, 0.0, 0.0], "LDA": [0.0, 0.0, 0.0]}, "polarisation_of_the_ions'_shifts_by_formal_charges_uC_per_cm2": {"r²SCAN+rVV10": 0.3, "PBEsol": 0.0, "LDA": 0.0}, "saddles_that_it_left": {"r²SCAN+rVV10": ["P-4m2, with a vibration that is unstable only if the strain follows, for a gain of 0.12 meV per formula unit", "Pm, with a vibration that is unstable only if the strain follows, for a gain of 0.09 meV per formula unit"]}, "what_explains_them_in_r²SCAN+rVV10": {"by_element": {"Ti": {"mean_bond_A": 1.949, "shortest_bond_A": 1.852, "coordination": 5.9, "largest_shift_A": 0.11, "mean_PBEsol_born_charge_along_a_b_c_e": [6.58, 6.58, 5.78]}, "Te": {"mean_bond_A": 2.066, "shortest_bond_A": 1.986, "coordination": 5.8, "largest_shift_A": 0.01, "mean_PBEsol_born_charge_along_a_b_c_e": [6.74, 6.74, 6.43]}, "O": {"largest_shift_A": 0.22, "mean_PBEsol_born_charge_along_a_b_c_e": [-3.3, -3.3, -2.91]}}, "framework's_bonds": {"ideal": 96, "lost": 0, "new": 0}, "valence_edge": {"over_the_mean_potential_at_the_oxygen_cores_eV": 124.07, "elements'_shares": {"O": 0.61, "Te": 0.23, "Ti": 0.16}}, "conduction_edge": {"over_the_mean_potential_at_the_oxygen_cores_eV": 124.91, "elements'_shares": {"Ti": 0.98}}}, "changes": {"from": "anatase TiO₂, stress-free", "1000 over the mean static permittivity": {"r²SCAN+rVV10": -5.6, "PBEsol": -4.3, "LDA": -3.7, "methods_agree_on_the_sign": "yes"}, "the permittivity between fields of ±1 MV/cm along the most polarisable axis": {"r²SCAN+rVV10": 19.4, "PBEsol": 18.6, "LDA": 11.1, "methods_agree_on_the_sign": "yes"}, "the gap, in eV": {"r²SCAN+rVV10": -1.71, "PBEsol": -1.47, "LDA": -1.55, "HSE06": -2.01, "dielectric-dependent hybrid": -1.86, "methods_agree_on_the_sign": "yes"}}, "r²SCAN+rVV10_structure": {"cell_A": [[7.595, -0.009, 0.03], [-0.01, 7.595, -0.03], [0.038, -0.038, 9.618]], "fractional_positions": {"Ti": "0.9992 0.9970 0.0117; 0.2453 0.2582 0.4914; 0.9978 0.2534 0.2500; 0.9991 0.4974 0.9988; 0.2470 0.7492 0.4883; 0.9966 0.7466 0.2500; 0.2516 0.5042 0.7483; 0.5082 0.9953 0.0086; 0.7461 0.2493 0.4998; 0.5008 0.2508 0.2500; 0.7542 0.0016 0.7517; 0.4993 0.4961 0.0002; 0.7474 0.7491 0.5012; 0.5034 0.7478 0.2500; 0.7516 0.5016 0.7500", "Te": "0.2508 0.0008 0.7500", "O": "0.9979 0.9997 0.2124; 0.2384 0.2699 0.6945; 0.9958 0.2570 0.4548; 0.2536 0.9900 0.9714; 0.2400 0.0036 0.5286; 0.0047 0.2502 0.0440; 0.2490 0.2541 0.2879; 0.9972 0.9949 0.8019; 0.9973 0.4996 0.2077; 0.2449 0.7472 0.6981; 0.9962 0.7463 0.4550; 0.2502 0.5008 0.9557; 0.2538 0.5066 0.5319; 0.9963 0.7462 0.0450; 0.2497 0.7479 0.2876; 0.9999 0.5054 0.7940; 0.5041 0.9990 0.2121; 0.7530 0.2505 0.7074; 0.4987 0.2483 0.4561; 0.7566 0.0038 0.9681; 0.7508 0.0002 0.5443; 0.4983 0.2487 0.0439; 0.7488 0.2510 0.2921; 0.5199 0.9884 0.8055; 0.5010 0.4988 0.2079; 0.7554 0.7499 0.7060; 0.5002 0.7547 0.4560; 0.7493 0.4936 0.9567; 0.7436 0.4993 0.5433; 0.5070 0.7458 0.0452; 0.7496 0.7473 0.2923; 0.5005 0.5030 0.7926"}}, "notes_on_the_results": {"doubts": ["The functionals end in different space groups, which adds to their differences.", "In r²SCAN+rVV10, PBEsol and the LDA the gap is under 1 eV, where a functional's error in it weighs heavily on the permittivity."]}, "run_times": ["a search with the learned potential PET-MAD (48 atoms): 196 s on 16 vCPUs (Intel Xeon).", "PBEsol relaxation in VASP, 3 runs (48 atoms): 180 to 873 s each on 32 vCPUs (AMD EPYC, Intel Xeon).", "PBEsol forces on displaced atoms in VASP, 2 runs (48 atoms): 2,411 to 2,634 s each on 32 vCPUs (AMD EPYC).", "r²SCAN+rVV10 relaxation in VASP, 6 runs (48 atoms): 662 to 2,164 s each on 32 vCPUs (AMD EPYC, Intel Xeon).", "PBEsol permittivity and Born charges by perturbation theory in VASP, 2 runs (48 atoms): 2,027 to 2,344 s each on 32 vCPUs (AMD EPYC).", "r²SCAN+rVV10 forces on displaced atoms in VASP, 12 runs (48 atoms): 796 to 2,192 s each on 32 vCPUs (AMD EPYC, Intel Xeon).", "r²SCAN+rVV10 relaxation under constant forces in VASP, 4 runs (48 atoms): 1,335 to 2,420 s each on 32 vCPUs (AMD EPYC, Intel Xeon).", "r²SCAN+rVV10 levels on a fine mesh in VASP (48 atoms): 1,297 s on 32 vCPUs (Intel Xeon).", "PBEsol relaxation under constant forces in VASP (48 atoms): 331 s on 32 vCPUs (Intel Xeon).", "PBEsol levels on a fine mesh in VASP, 2 runs (48 atoms): 626 to 920 s each on 32 vCPUs (AMD EPYC, Intel Xeon).", "LDA relaxation in VASP (48 atoms): 347 s on 32 vCPUs (AMD EPYC).", "LDA forces on displaced atoms in VASP, 2 runs (48 atoms): 252 to 724 s each on 32 vCPUs (AMD EPYC, Intel Xeon).", "LDA permittivity and Born charges by perturbation theory in VASP (48 atoms): 1,537 s on 32 vCPUs (AMD EPYC).", "LDA relaxation under constant forces in VASP (48 atoms): 421 s on 32 vCPUs (AMD EPYC).", "LDA levels on a fine mesh in VASP (48 atoms): 1,276 s on 32 vCPUs (AMD EPYC).", "HSE06 single point in VASP (48 atoms): 2,269 s on 32 vCPUs (AMD EPYC).", "dielectric-dependent hybrid single point in VASP (48 atoms): 1,589 s on 32 vCPUs (AMD EPYC)."]}